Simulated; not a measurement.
{"formula": "Sr2MnSnO6", "space_group": "P4/mmm", "property": "altermagnetism and spin splitting", "method": {"name": "r²SCAN+U (U = 1.7 eV on Mn)", "program": "dft", "known_error": "Its classing of a given order agreed with a second analysis for all 137 antiferromagnets in our tests, so it is as sure as the calculated order and structure."}, "notes": ["In the calculated order, spins are opposed in all of the Mn–Mn pairs at 3.94 Å and in none at 5.57 Å. The real crystal's pattern can be another.", "The values leave out spin–orbit coupling.", "The remaining notes are on the crystal's structure and ground state.", "In our tests on oxides, the gap in r²SCAN with a U missed measured ones by 0.5 eV on average, and was about as often too wide as too narrow.", "r²SCAN+U can choose the wrong magnetic order, or give one to a crystal that really has none."], "caution": "The crystal's structure or ground state is in some doubt; see the notes after the results.", "structure": {"cell": {"a": 3.942, "c": 7.879}, "sites": [["Sr", "2g", 0, 0, 0.2349], ["Mn", "1c", 0.5, 0.5, 0], ["Sn", "1d", 0.5, 0.5, 0.5], ["O", "2e", 0, 0.5, 0.5], ["O", "2f", 0, 0.5, 0], ["O", "2h", 0.5, 0.5, 0.2367]], "relaxed_in": "r²SCAN+U (U = 1.7 eV on Mn)", "starting_structure": "a calculated one from the Alexandria database"}, "values": {"is_altermagnet": false, "largest_spin_moment_within_a_sphere_μB": 2.57}, "ground_state": {"method": "r²SCAN+U", "program": "dft", "energy_above_hull_meV_per_atom": 62, "magnetic_order": "antiferromagnetic"}, "notes_on_the_results": {"notes": ["It isn't an altermagnet, since a translation takes one spin's atoms to the other's, which makes the two spins' bands the same at every k-point. None of the orders that were searched is one.", "The remaining notes are on the crystal's structure and ground state.", "Another structure of this formula, one from the Materials Project in space group Fm-3m, lies 20 meV per atom below the crystal."]}}